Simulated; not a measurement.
{"formula": "ZrO2", "space_group": "P2_1/c", "property": "point defect", "of": {"defect": "Bi on Zr's site"}, "method": {"name": "DD-RSH-CAM supercell at one k-point, with the atoms relaxed from where r²SCAN left them after a search in PBEsol, and corrected for its size, with r²SCAN's changes of energy in a larger supercell of 144 atoms", "program": "VASP 6.6.1, with our DFT code for the band gap and the permittivities, and pydefect 0.10.1 for the correction", "known_error": "This sort of defect wasn't checked systematically, but donors' levels deeper than 0.1 eV were 0.4 eV from measured ones on average, and anion vacancies' 0.2 eV; those tests had no larger supercell and no relaxation in the hybrid. This method failed a later check on impurities of many sorts, though it would have passed without the cases in Ge. It missed 6 of 24 measured levels, and we allowed at most a fifth. With each missed one put at a band edge, it was off by 19% of the gap on average, and a guess of mid-gap by 28%. That leaves out 82 more, which it hadn't settled or hadn't been run for. Of the 17 in hosts other than Ge it missed 3, and was off by 14%, against that guess's 25%."}, "notes": ["Charges from +1 to −1 were calculated, in a supercell of 72 atoms whose images lie 9.6 Å apart. There, at one mean-value k-point, away from Γ, VASP relaxed 21 defect structures with PBEsol, and then, with r²SCAN, the best at each charge that the defect held. A relaxation stops, often at its first step in the second functional, once it is predicted to gain under 4 meV more in the first or 8 meV in the second, and that gain is counted. One that runs out of steps may have up to 50 meV left. The size correction (after Kumagai and Oba) uses a static permittivity of 17 to 23 by axis.", "VASP then relaxed the perfect cell and four of the defect's structures in DD-RSH-CAM, on the same lattice. The perfect cell's atoms moved by up to 0.05 Å, which gained 0.12 eV, and the defect's structures were given the same moves beforehand. The valence-band top is the perfect cell's highest level, moved by r²SCAN's step from its k-point to the true top. The gap of 6.27 eV is DD-RSH-CAM's by our DFT code on r²SCAN's structure, plus the 0.11 eV by which relaxing widened it at the cell's k-point. DD-RSH-CAM's share of exact exchange falls from 100% at short range to 21% at long range, which is the inverse of the crystal's electronic permittivity, and is half way between at 0.3 Å. Where a band edge is made of d levels whose shell isn't full, DD-RSH-CAM's gap can be far too wide: by 1 to 3 eV in the monoxides from MnO to NiO (Liu et al., 2020, J. Phys.: Condens. Matter 32, 015502). In our tests it is 0.7 eV too wide in TiO₂, whose shell is empty, and in LiCoO₂, whose cobalt has no moment, it is 6.5 eV where HSE06 gives 4.2.", "Spin–orbit coupling is left out, and could move a level in the 6p shell of Bi by half an eV or more, though hardly one in its 6s shell.", "Only the nearest neighbours are listed, so longer bonds may be left out.", "The remaining notes are on the crystal's structure and ground state.", "The gap in r²SCAN is typically 20 to 30% too narrow, by our tests."], "values": {"host_band_gap_eV": 6.27, "stable_charges": [1, -1], "transition_levels": [{"charges": "+1/-1", "above_valence_band_eV": 2.45, "below_conduction_band_eV": 3.82}]}, "structure": {"cell": {"a": 5.154, "b": 5.225, "c": 5.332, "beta": 99.41}, "sites": [["Zr", "4e", 0.2239, 0.0422, 0.2903], ["O", "4e", 0.0503, 0.7427, 0.5222], ["O", "4e", 0.4313, 0.1674, 0.6551]], "relaxed_in": "r²SCAN", "starting_structure": "a measured one from the Crystallography Open Database"}, "ground_state": {"method": "r²SCAN", "program": "our DFT code", "energy_above_hull_meV_per_atom": 0, "magnetic_order": "none"}, "notes_on_the_results": {"notes": ["With r²SCAN, VASP also relaxed the states that are stable or nearly so in a larger supercell, of 144 atoms whose images lie 12.5 Å apart, and corrected them likewise. That changed their energies by +0.02 eV at +1, −0.02 eV at 0 and −0.05 eV at −1. DD-RSH-CAM wasn't run in that cell, and its energies at those charges are given the same changes.", "As the Fermi level rises through the gap, the defect's charge goes from +1 to −1. (+1/−1) lies 2.45 eV above the valence-band top and 3.82 eV below the conduction-band bottom. It takes more than one electron at once (negative U), and there the charge 0 lies 0.11 eV higher.", "Counting from the valence-band top, the study from r²SCAN's energies, in HSE06's gap of 5.2 eV, has (+1/−1) at 1.97 eV. That puts (+1/−1) 3.24 eV below HSE06's conduction-band bottom.", "At a charge of +1, it has 7 O at 2.07 to 2.32 Å, where Zr had 7 O at 2.05 to 2.28 Å. At a charge of −1, it has 7 O at 2.18 to 2.49 Å, where Zr had 7 O at 2.05 to 2.28 Å.", "The defect's own relaxation in DD-RSH-CAM gained 0.02 eV at +1, 0.01 eV at 0 and 0.02 eV at −1.", "The following capture's numbers are only for information, and aren't settled, since one of its two states isn't counted as stable. At a charge of +1 the defect can capture an electron from the conduction-band bottom, which frees 3.71 eV. The atoms then move, by 1.5 amu^½ Å in mass-weighted distance, and give 1.20 eV to phonons, so the emission peaks at 2.51 eV. Of that relaxation, 0.32 eV is the correction for the cell's size, mostly for the ions' polarisation beyond it. The motion and its forces are only those within the cell. By the forces that set off that motion, the phonons' mean energy is 80 meV, and so the Huang–Rhys factor is 15. That makes the band 0.73 eV wide at half its height in the cold, and 0.76 eV at 300 K. The two states' parabolas cross 1.3 eV up, which is the classical barrier to capture without light. Any error in DD-RSH-CAM's gap passes into these energies. This capture is at the level (+1/0), 2.57 eV above the valence-band top and 3.71 eV below the conduction-band bottom. That isn't among the levels above, since the state at a charge of 0 misses being stable by 0.11 eV where it comes nearest. In that state, with one unpaired electron and 77% of the atoms' spin on one Bi and five O, it has 7 O at 2.13 to 2.42 Å, where Zr had 7 O at 2.05 to 2.28 Å.", "The functionals r²SCAN, HSE06 and DD-RSH-CAM agree that this defect can turn positive (a donor level) or negative (an acceptor level), and that it is stable at a charge of +1 and −1. A level counts here however deep it is, and needn't dope the crystal. Further charges may be stable in r²SCAN and HSE06. The one level that can be compared is (+1/−1): r²SCAN, HSE06 and DD-RSH-CAM put it 38%, 36% and 39% of the way up their gaps, and differ by 3% of the gap. These results aren't independent: each hybrid starts from r²SCAN's structures and spins and tries no other charge, and r²SCAN takes HSE06's band edges.", "Across a series of dopants on Zr's site in this crystal, r²SCAN, HSE06 and DD-RSH-CAM mostly agree on the trend of the levels that all three give as values. Among 13 dopants, 30 pairs of those levels have the same charges and lie at least 5% of the gap apart in some functional, and all three put 29 of these pairs in the same order. That leaves out any level that one of them doesn't settle, on which they may agree less. On whether a dopant can turn positive, negative, both or neither anywhere in the gap, they agree for 10 of the 10 whose stable charges all three give."]}, "run_times": {"this_property": ["Our DFT code, r²SCAN DFPT permittivity and Born charges with their ground state (12 atoms, 72 k-points, further k-points of its own for the field's response): 9 s on 16 vCPUs (Intel Xeon).", "Our DFT code, RPA@r²SCAN dielectric matrix at one q-point with its ground state (12 atoms, 4 k-points, 1,272 empty bands, 150 eV screening cutoff): 15 s on 16 vCPUs (AMD EPYC).", "Our DFT code, DD-RSH-CAM single point (12 atoms, 40 k-points): 30 s on 16 vCPUs (Intel Xeon).", "Our DFT code, DD-RSH-CAM's screened stand-in single point with band energies (12 atoms, 40 k-points, bands at 5 k-points): 45 s on 16 vCPUs (AMD EPYC).", "Our DFT code, r²SCAN single point (12 atoms, 72 k-points): 8 s on 4 vCPUs (AMD EPYC).", "Our DFT code, HSE06 single point with band energies (12 atoms, 40 k-points, bands at 5 k-points): 29 s on 16 vCPUs (AMD EPYC).", "Our DFT code, r²SCAN single point with band energies (12 atoms, 126 k-points, bands at 4 k-points): 7 s on 4 vCPUs (AMD EPYC).", "Our DFT code, r²SCAN DFPT Γ-point phonons, permittivity and Born charges with their ground state (12 atoms, 72 k-points, further k-points of its own for the field's response): 28 s on 16 vCPUs (Intel Xeon).", "pydefect, finite-size charge corrections, 34 runs: 2 to 4 s each on 4 vCPUs (AMD EPYC), summing to 1.7 min.", "Its runs, timed or not, include those on the perfect crystal, and the semilocal search for the defect's structures."]}}